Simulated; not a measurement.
{"formula": "UAl2", "space_group": "Fd-3m", "property": "electric field gradients and quadrupole couplings", "method": {"name": "r²SCAN", "program": "dft", "known_error": "In our tests on 74 crystals, none a known magnet or with a U, 83 quadrupole couplings lay typically 10% from the measured ones, but small ones can be far off, and in four salts with nearly degenerate d orbitals Fe's Mössbauer splittings were mostly 1.6 to 3 times too large."}, "notes": ["The gradients are for atoms at rest. Vzz is the tensor's principal value of largest size. A coupling is the size of eQVzz/h, for the isotope's tabulated quadrupole moment Q (Stone, IAEA, INDC(NDS)-0833, 2021).", "Spin–orbit coupling is left out, which can move the gradients at and beside U. In our tests it moved some heavy elements' by next to nothing, and Bi's in Bi₂Se₃ by over half.", "The gradients are those of the magnetic state, whose order, uneven filling of the orbitals or slight distortion can give a site a gradient or an asymmetry that the structure's symmetry forbids. Where it makes a site's atoms differ, the largest is given. An NQR line leaves out the hyperfine field of that order, which would split it.", "The remaining notes are on the crystal's structure and ground state.", "A partly filled 5f shell has several states in r²SCAN, and a calculation can end in one that is up to 0.1 eV per atom above the lowest, with another gap and another ranking of the magnetic orders. In our tests, r²SCAN's volumes for metals with moments on uranium ran from 4% too small to 7% too large.", "DFT can miss strong correlation in the 5f bands of uranium, so the real states at the Fermi level may be quite different.", "r²SCAN can give a metal moments that are too large, or that the real one lacks, and can choose the wrong order."], "caution": "The crystal's structure or ground state is in some doubt; see the notes after the results.", "values": {"sites": {"U": {"Vzz_1e21_V_per_m2": 0.0}, "Al": {"Vzz_1e21_V_per_m2": 1.38, "asymmetry": 0.0, "Vzz_axis": "along ⟨111⟩", "isotope": "27Al", "quadrupole_coupling_size_MHz": 4.9, "highest_NQR_line_MHz": 1.47}}}, "structure": {"origin_choice": 2, "cell": {"a": 7.791}, "sites": [["U", "8a", 0.125, 0.125, 0.125], ["Al", "16d", 0.5, 0.5, 0.5]], "relaxed_in": "r²SCAN", "starting_structure": "a calculated one from the Materials Project"}, "ground_state": {"method": "r²SCAN", "program": "dft", "energy_above_hull_meV_per_atom": 0, "magnetic_order": "antiferromagnetic"}, "notes_on_the_results": {"notes": ["Among the atoms of Al, Vzz lies along 4 different directions.", "By Löwdin's projections, Al's p orbital along the axis of Vzz holds 0.64 electrons, and the two across it 0.73 each on average. These counts move charge from anions to cations, so they compare only between sites with like neighbours, and to about 0.03 electron. In our tests an imbalance of under 0.2 electron followed the gradient poorly.", "The remaining notes are on the crystal's structure and ground state.", "The ground state's moments on uranium are the spins alone, without the orbital moments that spin–orbit coupling brings. The real moments on uranium, and their order, may be quite different, and in many such metals they vanish.", "Spin–orbit coupling takes the ground state's density of states at the Fermi level from 0.87 to 1.51 per eV per atom. So large a change may come from a sharp peak, and is then unreliable."]}, "run_times": {"this_property": ["r²SCAN single point with electric field gradients (6 atoms, 15×15×15 k-mesh, spin-polarised): 32 s on 16 vCPUs (AMD EPYC).", "r²SCAN single point with electric field gradients (6 atoms, 12×12×12 k-mesh, spin-polarised): 76 s on 4 vCPUs (AMD EPYC).", "r²SCAN single point (6 atoms, 9×9×9 k-mesh, spin-polarised): 40 s on 4 vCPUs (AMD EPYC).", "Together these used 16 vCPU-minutes."]}}